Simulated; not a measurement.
{"formula": "C9H7BrN2O4", "space_group": "P2_1", "property": "refractive index and optical absorption", "method": {"name": "r²SCAN+rVV10 by independent particles, moved to HSE06's gap, without excitons, local fields, phonons or spin–orbit coupling", "program": "dft", "known_error": "In our tests on three crystals of molecules or rare-gas atoms the refractive index was 6 to 9% too high, partly because their relaxed cells are denser than the measured ones."}, "notes": ["Local fields, which are strong in a molecule or a molecular ion, would lower the index most along its bonds, and can halve the birefringence, though they hardly changed a carbonate's.", "The onsets rest on HSE06's gap, which is too narrow in such crystals, and leave out excitons, which lower a real edge and so take back much of that error, or reverse it. In our two tests, that gap lay 0.3 and 0.4 eV above the measured edge of absorption.", "Coordinates of k are in the reciprocal axes of the conventional cell.", "The remaining notes are on the crystal's structure and ground state.", "In a crystal of molecules, the gap in r²SCAN+rVV10 was typically 35 to 45% narrower than by G₀W₀ in our tests."], "caution": "Some of these results are doubtful; see the notes after them.", "values": {"refractive_index_at_long_wavelengths": 1.77, "electronic_permittivity": 3.13, "refractive_index_at_589_nm": 1.81, "refractive_index_at_589_nm_by_polarisation": {"at 24° from a": 1.63, "along b": 1.83, "at 23° from c": 1.97}, "birefringence_at_long_wavelengths": 0.303, "birefringence_at_589_nm": 0.342, "abbe_number": 23, "onset_of_direct_absorption_at_1_per_μm_eV": 4.15, "onset_above_band_gap_eV": 1.01, "onset_of_direct_absorption_at_10_per_μm_eV": 4.59, "direct_absorption_at_589_nm_per_μm": 0, "efficiency_of_an_ideal_solar_cell_0.5_μm_thick_by_direct_absorption_percent": 0.8}, "structure": {"cell": {"a": 7.343, "b": 6.267, "c": 10.592, "beta": 89}, "sites": [["C", "2a", 0.0937, 0, 0.1243], ["C", "2a", 0.1419, 0.8877, 0.3252], ["C", "2a", 0.1483, 0.7627, 0.4327], ["C", "2a", 0.1741, 0.1916, 0.1967], ["C", "2a", 0.2084, 0.0965, 0.3239], ["C", "2a", 0.2233, 0.8521, 0.541], ["C", "2a", 0.2891, 0.0599, 0.5383], ["C", "2a", 0.2849, 0.1852, 0.4296], ["C", "2a", 0.3394, 0.2855, 0.1277], ["H", "2a", -0.0083, 0.3731, 0.1199], ["H", "2a", 0.0245, 0.6908, 0.1831], ["H", "2a", 0.0948, 0.6016, 0.4341], ["H", "2a", 0.226, 0.7613, 0.6279], ["H", "2a", 0.3049, 0.3203, 0.0298], ["H", "2a", 0.3374, 0.3469, 0.4295], ["H", "2a", 0.3892, 0.4287, 0.174], ["O", "2a", 0.0489, 0.0105, 0.014], ["O", "2a", 0.0383, 0.3512, 0.2057], ["O", "2a", 0.3515, 0.6955, 0.8674], ["O", "2a", 0.4529, 0.9423, 0.1041], ["N", "2a", 0.0738, 0.8362, 0.2063], ["N", "2a", 0.4937, 0.1304, 0.1212], ["Br", "2a", 0.3758, 0.1886, 0.6883]], "relaxed_in": "r²SCAN+rVV10", "starting_structure": "a measured one from the Crystallography Open Database"}, "ground_state": {"method": "r²SCAN+rVV10", "program": "dft", "energy_above_hull_meV_per_atom": 386, "magnetic_order": "none"}, "notes_on_the_results": {"notes": ["Every transition is moved up by 0.98 eV, which makes the least direct gap 3.16 eV, as in HSE06. The band gap in HSE06 is 3.14 eV, and without phonons nothing is absorbed between the two.", "The transition across r²SCAN+rVV10's least direct gap, at the zone-boundary point k = (0.5, 0, 0), is weak: its Kane energy 2|p|²/m is 0.02 eV, as a mean over polarisations. The first transition at that point whose mean Kane energy is 1 eV or more lies 2.04 eV higher.", "Direct absorption that is under 1 per μm, but can still matter in a thick piece, begins at the least direct gap of 3.16 eV.", "Some polarisation reaches 1 per μm at 3.46 eV, but from 3.54 to 4.14 eV none does, and only at 4.54 eV do they all. The first polarisation lies at 28° from a and the last nearly perpendicular to the ab plane, 71° apart. In between, the strongest absorption falls back to 0.00 per μm, at 4.01 eV.", "Up to 10 eV, the mean ε₂, smoothed by 0.1 eV, has peaks of 1.8 at 4.7 eV, 4.2 at 5.2 eV, 4.4 at 6.2 eV and 1.4 at 7.9 eV.", "Sunlight (AM1.5G) offers 1.2 mA/cm² above the band gap of 3.14 eV, of which a film 500 nm thick on a mirror, with no reflection at its front, absorbs 0.3. With only the radiative loss of a perfect absorber with that gap, a film's efficiency would be 0.8%.", "A weaker band lies below the main absorption, and the onset at 1 per μm may be either's.", "The remaining notes are on the crystal's structure and ground state.", "Its volume ends 7% smaller than in the measured structure from which it began. The calculation leaves out thermal and zero-point expansion."]}, "run_times": {"this_property": ["HSE06 single point with band energies (46 atoms, 18 k-points, bands at 6 k-points): 66 s on 16 vCPUs (Intel Xeon).", "r²SCAN+rVV10 single point with independent-particle optics (46 atoms, 36 k-points, 18-point k-mesh for the optics, 200 bands, k·p interpolation between the k-points): 44 s on 16 vCPUs (Intel Xeon).", "r²SCAN+rVV10 single point with independent-particle optics (46 atoms, 36 k-points, 1 k-point for the optics, 61 empty bands): 40 s on 16 vCPUs (Intel Xeon).", "Together these used 40 vCPU-minutes."]}}